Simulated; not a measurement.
{"formula": "La4MnSe7", "space_group": "Cm", "property": "surface energy and band edges", "of": {"face": "(0 1 0)", "termination": "La4MnSe7, with La4MnSe7 at 2.09 Å beneath it as cut"}, "method": {"name": "r²SCAN+rVV10 on a slab", "program": "dft", "known_error": "Magnets with a gap are untested, and on ten faces of other crystals ionisation energies were on average 0.8 eV too low in r²SCAN and 0.4 eV off in HSE06, and up to 1.7 and 1.1 too low."}, "notes": ["The slab was started in the crystal's magnetic order, and no other was tried at the face.", "The band edges are the crystal's own, and leave out the face's states in the gap.", "The moments are sizes, for each element's outermost atoms, however deep those lie. Each is within a sphere whose radius is about 0.4 of its atom's shortest bond, so a change in that bond at the face changes the value by that alone.", "The cut breaks 12.5 La–Se (2.94 to 3.17 Å) and 2.5 Mn–Se (2.79 to 2.82 Å) bonds per nm², for the two new faces together.", "The slab's atoms weren't shaken in DFT, so any distortion that orders the orbitals at the face may have been missed. In our tests with a U on six faces whose ions have a choice of orbitals, shaking lowered two surface energies, by 12 and 23%.", "The slab is bare and stoichiometric. A learned potential (PET-OMat) chose its cut and starting positions, from which r²SCAN+rVV10 relaxed it, with its middle held. A reconstruction may have been missed.", "The remaining notes are on the crystal's structure and ground state.", "Without a U, the gap in r²SCAN+rVV10 of a compound with moments on an open d shell can be several times too narrow.", "r²SCAN+rVV10 can choose the wrong magnetic order, or give one to a crystal that really has none."], "caution": "Some of these results are doubtful; see the notes after them.", "structure": {"cell": {"a": 13.618, "b": 4.175, "c": 12.253, "beta": 105.72}, "sites": [["La", "2a", 0, 0, 0], ["La", "2a", 0.1083, 0, 0.4507], ["La", "2a", 0.3104, 0, 0.2194], ["La", "2a", 0.6934, 0, 0.8046], ["Mn", "2a", 0.8775, 0, 0.5823], ["Se", "2a", 0.0307, 0, 0.7725], ["Se", "2a", 0.2762, 0, 0.6614], ["Se", "2a", 0.3365, 0, 0.962], ["Se", "2a", 0.4762, 0, 0.5039], ["Se", "2a", 0.6614, 0, 0.0636], ["Se", "2a", 0.7394, 0, 0.3757], ["Se", "2a", 0.9646, 0, 0.2251]], "relaxed_in": "r²SCAN+rVV10", "starting_structure": "a guess, made by putting other elements into another crystal's structure, and relaxing or resizing it with learned potentials", "slab": {"atoms": 192, "thickness_A": 16.7, "surface_cell": {"a": 12.25, "b": 26.67, "gamma": 79.5}}}, "values": {"surface_energy_J_per_m2": 0.77, "ionisation_energy_eV": 5.3, "electron_affinity_eV": 4.22, "gap_at_face_eV": 0.71, "filled_surface_states_above_valence_top_eV": 0.37, "tensile_surface_stress_averaged_over_directions_N_per_m": 0.9, "outer_atoms_move_out_from_slab_middle_A": {"Mn": -0.69, "Se": {"least": -0.61, "greatest": 1.2}, "La": {"least": -0.24, "greatest": 0.26}}, "moment_within_spheres_of_topmost_atoms_μB": {"Mn": 4.27}, "their_moment_within_spheres_in_the_crystal_μB": {"Mn": 4.43}}, "ground_state": {"method": "r²SCAN+rVV10", "program": "dft", "energy_above_hull_meV_per_atom": 69, "magnetic_order": "antiferromagnetic"}, "notes_on_the_results": {"notes": ["Relaxing forms new La–Se bonds of 2.97 Å in place of severed ones.", "It moves Se atoms by up to 2.7 Å, so the values are of a face that has rearranged, and may no longer end as it was cut.", "The surface energy isn't converged with thickness, or else the two slabs' spins or orbitals are in different states: a thinner slab gives 0.84 J/m².", "HSE06 wasn't run on this slab, and so gives no band edges, but it gives the crystal a gap of 1.47 eV."]}, "run_times": {"this_property": ["The learned potential PET-OMat, first guess at the structure, which DFT may not use (24 atoms): 11 s on 4 vCPUs (AMD EPYC).", "The learned potential PET-OMat, screening and relaxations of candidate slabs, 6 runs: from 12 s (at most 96 atoms) to 4.5 min (at most 96 atoms, 13 faces) on 16 vCPUs (Intel Xeon), summing to 11 min.", "r²SCAN+rVV10 single point, 17 runs (spin-polarised): from 13 s (24 atoms, 21 k-points) to 22 min (96 atoms, 9 k-points, cell with vacuum) on 16 vCPUs, summing to 78 min.", "r²SCAN+rVV10 single point, 7 runs (spin-polarised): from 3.9 min (24 atoms, 396 k-points) to 80 min (144 atoms, 18 k-points, cell with vacuum) on 32 vCPUs (Intel Xeon), summing to 2.5 h.", "r²SCAN+rVV10 relaxation in a fixed cell, 2 runs (2 k-points, spin-polarised, cell with vacuum): 4.5 min (120 atoms, 6 steps) and 9.0 min (192 atoms, 7 steps) on 32 vCPUs (Intel Xeon).", "r²SCAN+rVV10 relaxation in a fixed cell, 2 runs (2 k-points, spin-polarised, cell with vacuum): 5.8 min (96 atoms, 8 steps) and 17 min (144 atoms, 6 steps) on 16 vCPUs (Intel Xeon).", "r²SCAN+rVV10 single point with band energies (192 atoms, 2 k-points, bands at 10 k-points, spin-polarised, cell with vacuum): 51 min on 32 vCPUs (Intel Xeon).", "r²SCAN+rVV10 single point with band energies, 2 runs (spin-polarised): 28 s (24 atoms, 12 k-points, bands at 1 k-point) and 27 min (144 atoms, 3 k-points, bands at 10 k-points, cell with vacuum) on 16 vCPUs (Intel Xeon).", "HSE06 single point with band energies (24 atoms, 12 k-points, bands at 3 k-points, spin-polarised): 88 s on 32 vCPUs (Intel Xeon).", "PBEsol+U single point (24 atoms, 4 k-points, spin-polarised): 16 s on 4 vCPUs (AMD EPYC).", "HSE06 single point (24 atoms, 12 k-points, spin-polarised): 49 s on 32 vCPUs (AMD EPYC).", "Together these used 154 vCPU-hours.", "These runs were for 7 cuts of its faces together."]}}